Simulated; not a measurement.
{"formula": "VMoPd4", "space_group": "Pmmm", "property": "relaxed structure and formation energy", "method": {"name": "r²SCAN", "program": "dft", "known_error": "On magnetic metals in our tests, it missed measured formation enthalpies by 0.08 eV per atom and volumes by 2% on average. Its competing phases and elements may have used any of our builds. Put on one zero, their energies agreed within 0.13 meV per atom in nine of ten, but about one magnetic run in fifty ended in another state."}, "notes": ["A learned potential took the relaxation's first steps, and DFT finished it. No distortion of lower symmetry was looked for, except any that an order of spins or orbitals brings, so the crystal may be unstable against one.", "The hull is built from a list of measured and predicted phases of these elements, in the same method. Most of those were relaxed by a learned potential and then loosely by DFT, which in a few left the potential's cell as it was.", "In our tests the cohesive energies of 22 transition metals missed by 0.4 eV per atom on average, and a compound carries its elements' errors in proportion.", "The states at the Fermi level are averaged over about 0.1 eV.", "A label such as Pd1 counts that element's sites, in the structure's order.", "The formation energy is relative to bcc V, bcc Mo and fcc Pd (ferromagnetic in r²SCAN, unlike the real metal; the moments lower that metal by about 10 meV per Pd atom).", "Our list of phases has no other structure of this formula, so none was compared.", "r²SCAN can give a metal moments that are too large, or that the real one lacks, and can choose the wrong order."], "values": {"formation_energy_eV_per_atom": -0.195, "energy_above_hull_meV_per_atom": 10, "cohesive_energy_eV_per_atom": 4.65, "band_gap_eV": 0.0, "states_at_fermi_level_per_eV_per_atom": 0.64, "unenhanced_sommerfeld_coefficient_mJ_per_K2_per_mol_of_atoms": 1.51, "density_g_per_cm3": 10.85, "volume_Å3_per_atom": 14.61, "magnetic_order": "antiferromagnetic", "kind_of_order_is_decided_in_this_method": true, "net_moment_μB_per_formula_unit": 0.0, "dimensions_of_bonding": 3, "is_polar": false, "nearest_neighbours_Å": {"Pd–Pd": 2.69, "V–Pd": 2.73, "Mo–Pd": 2.74}, "neighbours": {"V": "10 Pd (8 at 2.73 and 2 at 2.75 Å) and 2 V at 2.75 Å [cuboctahedron]", "Mo": "10 Pd (8 at 2.74 and 2 at 2.77 Å) and 2 Mo at 2.75 Å [cuboctahedron]", "Pd1": "7 Pd (1 at 2.73, 2 at 2.75 and 4 at 2.76 Å), 4 Mo at 2.74 Å and 1 V at 2.75 Å [cuboctahedron]", "Pd2": "7 Pd (1 at 2.69, 2 at 2.75 and 4 at 2.76 Å), 4 V at 2.73 Å and 1 Mo at 2.77 Å [cuboctahedron]"}, "lowest_mixture_of_other_formulas": [{"formula": "VPd3", "space_group": "I4/mmm", "share_of_atoms": 0.667, "formation_energy_eV_per_atom": -0.278, "structure_is_from": "the Materials Project"}, {"formula": "MoPd2", "space_group": "Immm", "share_of_atoms": 0.25, "formation_energy_eV_per_atom": -0.079, "structure_is_from": "the Materials Project"}, {"formula": "Mo", "share_of_atoms": 0.083}], "energy_above_that_mixture_meV_per_atom": 10}, "structure": {"cell": {"a": 2.745, "b": 3.883, "c": 8.223}, "sites": [["V", "1a", 0, 0, 0], ["Mo", "1h", 0.5, 0.5, 0.5], ["Pd", "2q", 0, 0, 0.334], ["Pd", "2t", 0.5, 0.5, 0.1636]], "relaxed_in": "r²SCAN", "before_relaxation": {"source": "a calculated one from the Open Quantum Materials Database", "space_group": "Pmmm", "cell": {"a": 2.75, "b": 3.853, "c": 8.28}, "sites": [["V", "1a", 0, 0, 0], ["Mo", "1h", 0.5, 0.5, 0.5], ["Pd", "2q", 0, 0, 0.3333], ["Pd", "2t", 0.5, 0.5, 0.1608]]}}, "run_times": {"relaxation_and_ground_state": ["The learned potential PET-OMat, first guess at the structure, which DFT may not use (6 atoms): 9 s on 4 vCPUs (AMD EPYC).", "r²SCAN single point, 11 runs: from 10 s (6 atoms, 480 k-points, light settings) to 39 s (6 atoms, 990 k-points, spin-polarised) on 4 vCPUs (AMD EPYC), summing to 4.0 min.", "r²SCAN single point, 9 runs (spin-polarised): from 8 s (12 atoms, 264 k-points, light settings) to 72 s (24 atoms, 384 k-points) on 16 vCPUs (AMD EPYC), summing to 3.4 min.", "r²SCAN relaxation, 4 runs (spin-polarised): from 11 s (6 atoms, 420 k-points, 5 steps) to 48 s (24 atoms, 128 k-points, 5 steps) on 16 vCPUs (AMD EPYC), summing to 96 s.", "r²SCAN single point with band energies (24 atoms, 384 k-points, bands at 135 k-points, spin-polarised): 1.9 min on 16 vCPUs (AMD EPYC).", "Together these used 2.1 vCPU-hours."]}}